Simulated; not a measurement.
{"formula": "CaAg4F6", "space_group": "P1", "property": "Seebeck coefficient against doping and temperature", "of": {"carriers": "holes"}, "method": {"name": "Boltzmann equation at a constant relaxation time, on r²SCAN's bands with spin–orbit coupling", "program": "The DFT code and BoltzTraP2 26.3.1", "known_error": "In our only tests with gaps over 1 eV in r²SCAN, on three oxides and TiCoSb, whose gaps reach 2.2 eV, it fell short of all 14 measured coefficients, typically by a third."}, "notes": ["BoltzTraP2 interpolated the bands from 286 k-points that symmetry leaves distinct, and misses further points near the edges by about 1 meV.", "Each mass is that of one parabolic band with as many holes and the same conductivity or Seebeck coefficient. Those are of the holes alone, and count the undoped crystal's own among them.", "The values without an axis are for grains of all orientations side by side. In so low a symmetry the axes are the conductivity's principal ones, which are found anew at each doping and temperature.", "While one sign of carrier conducts, the coefficient depends on how the relaxation time changes with energy, and not on its length. The second set of values has scattering in proportion to the density of states, which in doped crystals missed measurements by more, nearly always falling short, and sometimes had the wrong sign.", "Doping only moves the Fermi level in the static crystal's bands, which is crude at 10²¹ per cm³. Phonon drag and polarons are left out, and whether the crystal can be so doped or so heated isn't calculated.", "The remaining notes are on the crystal's structure and ground state.", "r²SCAN puts Cu's and Ag's filled d levels too high, so such a compound's gap is typically 1 to 2 eV too narrow, and can close."], "caution": "Some of these results are doubtful; see the notes after them.", "structure": {"cell": {"a": 3.437, "b": 6.645, "c": 7.071, "alpha": 94.15, "beta": 100.74, "gamma": 92.84}, "sites": [["Ag", "1a", 0, 0, 0], ["Ag", "1a", -0.1061, 0.3175, 0.67], ["Ag", "1a", 0.5626, 0.6066, 0.9673], ["Ag", "1a", 0.6394, 0.2778, 0.2509], ["Ca", "1a", 0.3336, 0.808, 0.514], ["F", "1a", -0.1791, 0.0037, 0.4287], ["F", "1a", 0.0619, 0.3574, 1.0188], ["F", "1a", 0.4541, 0.0646, 0.7659], ["F", "1a", 0.2067, 0.7574, 0.1833], ["F", "1a", 0.2684, 0.4583, 0.4538], ["F", "1a", 0.9, 0.7034, 0.7103]], "relaxed_in": "r²SCAN", "starting_structure": "a calculated one from the Alexandria database"}, "values": {"net_doping_per_cm3": [1e+18, 1e+19, 1e+20, 1e+21], "seebeck_coefficient_microvolt_per_K": {"300 K": [786, 587, 389, 189], "600 K": [811, 625, 427, 226], "900 K": [-538, 380, 451, 255]}, "seebeck_coefficient_with_scattering_by_density_of_states_microvolt_per_K": {"300 K": [748, 550, 352, 163], "600 K": [85, 605, 417, 219], "900 K": [-598, -689, 249, 249]}, "seebeck_coefficient_by_axis_microvolt_per_K": {"best conducting": {"300 K": [784, 586, 387, 187], "600 K": [811, 618, 419, 218], "900 K": [-445, 505, 440, 242]}, "second": {"300 K": [799, 601, 402, 206], "600 K": [815, 650, 452, 252], "900 K": [-596, 166, 478, 287]}, "third": {"300 K": [784, 586, 388, 192], "600 K": [801, 656, 458, 262], "900 K": [-588, 58, 490, 305]}}, "conductivity_over_relaxation_time_1e18_per_ohm_m_s": {"300 K": [0.0025, 0.025, 0.25, 2.3], "600 K": [0.0015, 0.015, 0.15, 1.4], "900 K": [0.019, 0.013, 0.1, 0.97]}, "conductivity_over_relaxation_time_by_axis_1e18_per_ohm_m_s": {"best conducting": {"300 K": [0.006, 0.06, 0.6, 5.5], "600 K": [0.0035, 0.035, 0.35, 3.2], "900 K": [0.021, 0.026, 0.23, 2.2]}, "second": {"300 K": [0.00085, 0.0085, 0.084, 0.79], "600 K": [0.0006, 0.0059, 0.059, 0.56], "900 K": [0.02, 0.0071, 0.047, 0.45]}, "third": {"300 K": [0.00054, 0.0054, 0.053, 0.48], "600 K": [0.00037, 0.0036, 0.036, 0.34], "900 K": [0.015, 0.0053, 0.03, 0.29]}}, "undoped_seebeck_coefficient_microvolt_per_K": {"600 K": -814, "900 K": -562}, "undoped_seebeck_coefficient_with_scattering_by_density_of_states_microvolt_per_K": {"600 K": -828, "900 K": -543}, "undoped_seebeck_coefficient_by_axis_microvolt_per_K": {"best conducting": {"600 K": -826, "900 K": -576}, "second": {"600 K": -781, "900 K": -539}, "third": {"600 K": -839, "900 K": -572}}, "undoped_conductivity_over_relaxation_time_1e18_per_ohm_m_s": {"600 K": 0.0007, "900 K": 0.034}, "undoped_conductivity_over_relaxation_time_by_axis_1e18_per_ohm_m_s": {"best conducting": {"600 K": 0.00077, "900 K": 0.037}, "second": {"600 K": 0.00073, "900 K": 0.035}, "third": {"600 K": 0.00059, "900 K": 0.028}}, "undoped_carriers_of_each_sign_per_cm3": {"600 K": 1.4e+16, "900 K": 7.2e+17}, "fermi_level_below_the_valence_band_top_eV": {"300 K": [-0.18, -0.12, -0.06, 0.0], "600 K": [-0.42, -0.3, -0.18, -0.06], "900 K": [-0.64, -0.49, -0.31, -0.13]}, "conductivity_mass_in_electron_masses": {"300 K": [11, 11, 11, 12], "600 K": [19, 19, 19, 20], "900 K": [27, 27, 28, 29]}, "seebeck_mass_in_electron_masses": {"300 K": [9.6, 9.6, 9.5, 8.8], "600 K": [6.5, 6.5, 6.4, 6.0], "900 K": [5.3, 5.3, 5.3, 5.1]}, "highest_power_factor_over_relaxation_time_1e10_W_per_m_K2_s": {"300 K": 8.1, "600 K": 7.0, "900 K": 6.3}, "doping_at_that_power_factor_per_cm3": {"300 K": 1e+21, "600 K": 1e+21, "900 K": 1e+21}, "seebeck_coefficient_at_that_power_factor_microvolt_per_K": {"300 K": 193, "600 K": 226, "900 K": 255}, "gap_of_these_bands_eV": 1.04}, "ground_state": {"method": "r²SCAN", "program": "dft", "energy_above_hull_meV_per_atom": 52, "magnetic_order": "none"}, "notes_on_the_results": {"notes": ["The undoped crystal's own electrons and holes change the coefficient by 10 μV/K or more up to 10¹⁸ per cm³ at 600 K and up to 10¹⁹ at 900 K, and the second set's often at heavier doping and lower temperature too. Those values, of which some even have their sign reversed, hang on the gap, and on giving electrons and holes the same relaxation time. r²SCAN usually makes a gap too narrow. HSE06 gives these bands a gap of 2.35 eV.", "The holes are so heavy that they may hop rather than move in bands, which the calculation assumes.", "The bands have a gap of 1.04 eV, against a gap of 1.11 eV without spin–orbit coupling.", "Within 0.3 eV of their top, the valence bands have maxima at the zone-boundary point k = (0, 0, 0.5) (one valley), at the zone-boundary point k = (0.5, 0, −0.5) (one valley, in one spin–orbit branch, 0.06 eV lower), at a point near k = (−0.37, 0.25, 0.53) (2 valleys, in one spin–orbit branch, 0.14 eV lower), at a point near k = (−0.33, 0.27, 0.23) (2 valleys, in one spin–orbit branch, 0.19 eV lower) and further off at other points. Here k is in the reciprocal axes of the conventional cell. Valleys with a barrier of under 15 meV between them count as one. Where the coupling parts the spins, a valley that is named for a point may lie beside it.", "The undoped values hang on the gap, and the coefficient above all on the assumption that electrons and holes have the same relaxation time. At 600 K they hold only for a perfect crystal, since a real one's defects can outnumber so few carriers. At 600 K the coefficient can be tens of μV/K off, since the sums count no state over 18 kT from the Fermi level. At 300 K the gap is too wide for the sums to give them.", "The highest power factor is sought among the dopings of 10¹⁷ to 10²¹ per cm³ that give the coefficient the carriers' own sign, and leave the Fermi level within 0.5 eV of the gap. At 600 and 900 K it is still rising at one of those limits.", "The remaining notes are on the crystal's structure and ground state.", "The crystal's relaxation moved far from the starting structure."]}, "run_times": {"this_property": ["r²SCAN+SOC single point with band energies, 3 runs (11 atoms, 72 k-points): from 21 s (bands at 43 k-points) to 83 s (bands at 133 k-points) on 16 vCPUs (Intel Xeon), summing to 2.8 min.", "BoltzTraP2, band interpolation and Boltzmann transport (11 atoms, 26 bands, 286 irreducible k-points): 16 s on 4 vCPUs (Intel Xeon).", "BoltzTraP2, band interpolation and search for valleys (11 atoms, 26 bands, 286 irreducible k-points): 6 s on 4 vCPUs (Intel Xeon).", "Together these used 47 vCPU-minutes."]}}